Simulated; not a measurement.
{"formula": "RbYCu2Sb2", "space_group": "P-3m1", "property": "plasma frequency and Fermi velocity", "method": {"name": "r²SCAN+rVV10", "program": "The DFT code and BoltzTraP2 26.3.1", "known_error": "In our tests on 28 metals, its plasma frequencies missed the measured ones by 13% in the median and were mostly too high, most of all in the magnets Fe and FeSn, at 1.7 and 2.6 times the measured."}, "notes": ["BoltzTraP2 interpolated the bands from 414 irreducible k-points. The sums over the Fermi surface are at 300 K, without spin–orbit coupling. The plasma frequency is Drude's, unscreened. All electrons are taken to have one mean free path λ, which isn't calculated. Correlations that make electrons heavier are left out."], "values": {"plasma_frequency_eV": 2.15, "rms_fermi_velocity_1e5_m_per_s": 4.91, "resistivity_times_mean_free_path_1e-16_ohm_m2": 60.6, "lowest_plasma_frequency_eV": 0.3, "highest_plasma_frequency_eV": 2.62, "resistivity_times_mean_free_path_along_best_axis_1e-16_ohm_m2": 41.0, "resistivity_times_mean_free_path_along_worst_axis_1e-16_ohm_m2": null}, "structure": {"cell": {"a": 4.409, "c": 9.337}, "sites": [["Rb", "1a", 0, 0, 0], ["Y", "1b", 0, 0, 0.5], ["Cu", "2d", "1/3", "2/3", 0.3174], ["Sb", "2d", "1/3", "2/3", 0.7097]], "relaxed_in": "r²SCAN+rVV10", "starting_structure": "a calculated one from the Alexandria database"}, "ground_state": {"method": "r²SCAN+rVV10", "program": "dft", "energy_above_hull_meV_per_atom": 8, "magnetic_order": "none"}, "notes_on_the_results": {"notes": ["The plasma frequency is 2.62 eV in the ab plane and 0.30 along c, with a root mean square of 2.15. On their own k-mesh, these sums have 0.19 states per eV and atom at the Fermi level.", "The resistivity times λ is 41.0 × 10⁻¹⁶ Ω m² in the ab plane and 1500 along c, with a harmonic mean of 60.6. A product of over 999 isn't given as a value, since it is only rough, and the k-mesh's noise can make it far too low."]}, "run_times": {"this_property": ["r²SCAN+rVV10 single point with band energies (6 atoms, 375 k-points, bands at 60 k-points): 17 s on 4 vCPUs (Intel Xeon).", "r²SCAN+rVV10 single point with band energies, 4 runs (6 atoms, 375 k-points): from 8 s to 12 s (both of those: bands at 320 k-points) on 16 vCPUs, summing to 42 s.", "BoltzTraP2, band interpolation and Boltzmann transport, 3 runs (6 atoms, 3 bands): from 3 s (60 irreducible k-points) to 3 s (414 irreducible k-points) on 4 vCPUs (Intel Xeon), summing to 9 s.", "Together these used 13 vCPU-minutes."]}}